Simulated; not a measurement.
{"formula": "NaSn2F5", "space_group": "P4_2/nbc", "property": "orbital make-up of the electronic states", "method": {"name": "r²SCAN, with Löwdin's projections of the states", "program": "our DFT code", "known_error": "In our tests on 61 crystals, our DFT code and VASP agreed within 0.05 eV on a centre and 1 point on a share nine times in ten, but another choice of orbitals often changes a share by 10 to 60% of itself, and typically moves a centre by 0.1 eV, or by 0.3 for an early metal's d and 0.7 for a metal's p."}, "notes": ["Our DFT code projects the states on free atoms' orbitals, made orthogonal by Löwdin's method, and our own script averages over energy, so counts and shares are approximate.", "A shell's centre is the mean energy of the middle 80% of its filled states, over all its element's atoms, and its marks are the means around their 10% and 90% points. Its count includes its share of the bonds, so a formally empty shell has one too.", "What a shell has below the lowest energy that is counted, as in the 2s bands of N, O and F, is left out, so its count can be short.", "Energies are from the valence-band top, and states are counted down to −12 eV, or −17 for Sn 5s. A shell may have gaps between its marks, so its centre is a mean and needn't be a level. Weight in a distant band can pull a mark far out, and the centre too.", "The shares of the highest filled and the lowest empty state are means over any states that are degenerate with them. Those within 0.3 eV can differ, since a flatter band nearby can outweigh that state.", "The rest of the states lies in shells that aren't named, such as most elements' outer s, or in no orbital, as between the atoms. Most metals' empty p shells aren't projected on, so their neighbours' counts and shares take in part of that weight.", "These states are calculated without spin–orbit coupling, which would split Sn 5p.", "The remaining notes are on the crystal's structure and ground state.", "The gap of a halide in r²SCAN is typically 25 to 35% too narrow, by our tests."], "values": {"filled_shells": {"Sn 5s": {"electrons_per_atom": 1.7, "centre_eV": -3.13, "lower_mark_eV": -7.1, "upper_mark_eV": -0.2}, "Sn 5p": {"electrons_per_atom": 0.9, "centre_eV": -3.02, "lower_mark_eV": -5.2, "upper_mark_eV": -0.3}, "F 2p": {"electrons_per_atom": 5.6, "centre_eV": -3.83, "lower_mark_eV": -5.7, "upper_mark_eV": -2.7}}, "shares_within_0.3_eV_of_the_valence_band_top_percent": {"Sn 5s": 50, "F 2p": 31, "Sn 5p": 18, "the rest": 1}, "shares_within_0.3_eV_of_the_conduction_band_bottom_percent": {"Sn 5p": 77, "F 2p": 10, "Sn 5s": 1, "the rest": 12}, "shares_of_the_highest_filled_state_percent": {"Sn 5s": 51, "F 2p": 31, "Sn 5p": 17, "the rest": 1}, "shares_of_the_lowest_empty_state_percent": {"Sn 5p": 76, "F 2p": 11, "the rest": 13}}, "structure": {"origin_choice": 2, "cell": {"a": 9.021, "c": 13.536}, "sites": [["Na", "4a", 0.25, 0.25, 0], ["Na", "4c", 0.25, 0.25, 0.25], ["Sn", "16k", 0.0698, 0.5855, 0.1181], ["F", "8j", 0.5589, 0.5589, 0.25], ["F", "16k", 0.0376, 0.1179, 0.9507], ["F", "16k", 0.0988, 0.1569, 0.3636]], "relaxed_in": "r²SCAN", "starting_structure": "a measured one from the Crystallography Open Database"}, "ground_state": {"method": "r²SCAN", "program": "our DFT code", "energy_above_hull_meV_per_atom": 0, "magnetic_order": "none"}, "run_times": {"this_property": ["Our DFT code, r²SCAN single point with density of states (64 atoms, 3×3×3 k-mesh, 144-point k-mesh for the density of states): 3.9 min on 16 vCPUs (Intel Xeon)."]}}